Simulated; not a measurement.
{"formula": "Au3Zn2Sn2", "space_group": "C2/m", "property": "plasma frequency and Fermi velocity", "method": {"name": "r²SCAN", "program": "The DFT code and BoltzTraP2 26.3.1", "known_error": "In our tests on 28 metals, its plasma frequencies missed the measured ones by 13% in the median and were mostly too high, most of all in the magnets Fe and FeSn, at 1.7 and 2.6 times the measured."}, "notes": ["BoltzTraP2 interpolated the bands from 1045 irreducible k-points. The sums over the Fermi surface are at 300 K, without spin–orbit coupling. The plasma frequency is Drude's, unscreened. All electrons are taken to have one mean free path λ, which isn't calculated. Correlations that make electrons heavier are left out."], "caution": "The crystal's structure or ground state is in some doubt; see the notes after the results.", "structure": {"cell": {"a": 7.456, "b": 4.321, "c": 10.168, "beta": 119.39}, "sites": [["Au", "2a", 0, 0, 0], ["Au", "4i", 0.1873, 0, 0.7841], ["Zn", "4i", 0.4075, 0, 0.1097], ["Sn", "4i", 0.2469, 0, 0.3653]], "relaxed_in": "r²SCAN", "starting_structure": "a calculated one from the Alexandria database"}, "values": {"plasma_frequency_eV": 6.84, "rms_fermi_velocity_1e5_m_per_s": 10.8, "resistivity_times_mean_free_path_1e-16_ohm_m2": 11.7, "lowest_plasma_frequency_eV": 5.73, "highest_plasma_frequency_eV": 7.34, "resistivity_times_mean_free_path_along_best_axis_1e-16_ohm_m2": 10.4, "resistivity_times_mean_free_path_along_worst_axis_1e-16_ohm_m2": 15.8}, "ground_state": {"method": "r²SCAN", "program": "dft", "energy_above_hull_meV_per_atom": 61, "magnetic_order": "none"}, "notes_on_the_results": {"notes": ["The plasma frequency is 7.34 eV at 2° from a, 7.31 along b and 5.73 at 2° from the normal to the ab plane, with a root mean square of 6.84. On their own k-mesh, these sums have 0.31 states per eV and atom at the Fermi level.", "The resistivity times λ is 15.8 × 10⁻¹⁶ Ω m² at 2° from the normal to the ab plane and 10.4 across that direction, with a harmonic mean of 11.7.", "The remaining notes are on the crystal's structure and ground state.", "The crystal's relaxation moved far from the starting structure.", "The crystal's structure is within 0.1 Å of space group R-3m."]}, "run_times": {"this_property": ["r²SCAN single point with band energies, 5 runs (7 atoms, 324 k-points): from 10 s (bands at 164 k-points) to 21 s (bands at 1,045 k-points) on 16 vCPUs (AMD EPYC), summing to 65 s.", "BoltzTraP2, band interpolation and Boltzmann transport, 3 runs (7 atoms, 6 bands): from 14 s (424 irreducible k-points) to 23 s (1,045 irreducible k-points) on 4 vCPUs (AMD EPYC), summing to 55 s.", "Together these used 21 vCPU-minutes."]}}